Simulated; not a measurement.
{"formula": "IrPd3Pt12", "space_group": "P4/mmm", "property": "Bader charges", "method": {"name": "r²SCAN, with Bader's analysis of the density", "program": "our DFT code", "known_error": "In our tests on over 100 crystals, our DFT code's and VASP's mean charges of an element differed by 0.01 e in the median, and by about 0.3 e at most, in perchlorates, where our DFT code's match a calculation with all the electrons."}, "notes": ["A Bader charge is not an oxidation state: in a salt it's usually smaller, and in an alloy it also counts how the atoms share the space.", "Our own script averages the atoms' charges, and gives any maximum of the density on a bond between two like atoms of a non-metal or metalloid to those atoms.", "Electrons between the atoms, as in an electride, count as an atom's unless the density has a maximum there.", "The values leave out spin–orbit coupling."], "values": {"mean_charges_e": {"Ir": 0.19, "Pd": 0.17, "Pt": -0.06}, "mean_basin_volumes_Å3": {"Ir": 14.8, "Pd": 13.5, "Pt": 15.6}}, "structure": {"cell": {"a": 3.926, "c": 15.697}, "sites": [["Ir", "1a", 0, 0, 0], ["Pd", "1b", 0, 0, 0.5], ["Pd", "2g", 0, 0, 0.2476], ["Pt", "1c", 0.5, 0.5, 0], ["Pt", "1d", 0.5, 0.5, 0.5], ["Pt", "2h", 0.5, 0.5, 0.2501], ["Pt", "4i", 0, 0.5, 0.1231], ["Pt", "4i", 0, 0.5, 0.3745]], "relaxed_in": "r²SCAN", "starting_structure": "a calculated one from the Alexandria database"}, "ground_state": {"method": "r²SCAN", "program": "our DFT code", "energy_above_hull_meV_per_atom": 21, "magnetic_order": "none"}, "run_times": {"this_property": ["Our DFT code, r²SCAN single point with Bader charges (16 atoms, 864 k-points): 27 s on 16 vCPUs (AMD EPYC)."]}}